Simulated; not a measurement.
{"step": "Mo((CH3)3CN)2(N(CH3)2)2* → Mo((CH3)3CN)(N(CH3)2)2* + (CH3)3CN*", "face": "Mo(321)", "about": "Part of a network of reactions for the thermal atomic layer deposition of Mo on itself. The slab was cut from the crystal at rev-vdW-DF2's lattice (a = 3.149 Å), and is 8.2 Å thick, with its lowest 45% of atoms held. It has narrow (110) terraces, between close-packed steps. In rev-vdW-DF2's tests of this slab with Cl, CO and an adatom, a finer k-mesh than the energies' moved an energy of adsorption by up to 0.02 eV (0.9%), a wider cell (where the site was the same) by 0.010 eV (0.5%), and more held layers by 0.007 eV (0.4%), where the percentages are of those energies' mean size.", "method": "Plane-wave PAW DFT in our DFT code. rev-vdW-DF2 made the structures and vibrations, from starts that learned potentials proposed, and r²SCAN+rVV10, optB88-vdW and RPBE are single points on those structures. optB88-vdW is close kin to rev-vdW-DF2, so their agreement shows little, and RPBE has no dispersion, so it binds large fragments too weakly. A star marks what is adsorbed. Each fragment is alone in its cell on a clean face, where a film that grows is crowded and rough. Energies are electronic, with no zero-point energy unless they say so. The slab is Mo99, with its lowest 45 atoms held, in a cell of 1.67 nm² by 27.5 Å, with a dipole correction. Its k-mesh is 2×2 shifted for structures and 2×2 shifted for energies, which are extrapolated from a Gaussian smearing of 0.2 eV. Each energy had a search for lower electronic states. rev-vdW-DF2's also tested for a magnet, and the other methods have spin only where it found one. Wavenumbers are with the slab held still, so by the reduced mass the stretch of a bond to one of its atoms is too low, by up to about half where that atom is much the lighter. Reactants and products are each at their lowest found, and apart, from runs that aren't among those timed here. For a metal complex that any cycle doses, a whole silane, H2, O2, O3 and N2O, that is only among the forms in which it lands from the gas. Free molecules and solids were relaxed in rev-vdW-DF2 too, in cells and meshes of their own, and each method has one cutoff for them and the slab. Atoms count as bonded within 1.22 times the sum of their covalent radii plus 0.1 Å, and hollows of different stacking aren't told apart.", "search": "The learned potential PET-MAD began 18 scans and 40 guesses with the bonds half made, and refined the lowest, which it also tried at 24 other places. Another learned potential climbed from 32 copies of the lowest tops. A second search began from a low pose of Mo((CH3)3CN)2(N(CH3)2)2* that DFT had relaxed. DFT tried 3 of the lowest paths, and a lower one may exist. Moves between sites and conformers are taken to be faster than the step. One calculator jumped between all these structures, which is the likely cause of any warning on its trajectory's energy.", "known_errors": ["Against 15 barriers of small molecules on Ru, Rh, Ir and NiAl, derived from measurements (three are those of functionals that match molecular beams, one of them RPBE), the mean absolute error was 0.41 eV (46% of the mean size) in rev-vdW-DF2, 0.50 (55%) in r²SCAN+rVV10, 0.35 (39%) in optB88-vdW and 0.16 (18%) in RPBE. On average rev-vdW-DF2 put the 7 from the gas 0.56 eV (77%) too low, the 5 splittings on the surface 0.29 eV (31%) too low and the 3 recombinations 0.28 eV (22%) too high. In rev-vdW-DF2, 29 differences between them of over 0.2 eV (0.87 on average) were 58% off, and 86% had the right sign. So rev-vdW-DF2 missed our pass mark (0.2 eV and 25%, with differences under 50% off and 85% right in sign). RPBE met it. Trends between faces are barely tested. No measured case had a halogen, a precursor or a large ligand, or was on Mo or a silicide.", "In all 26 whole reactions that were checked against tabulated enthalpies (of metal halides, carbonyls and RuO₄), all four methods put the way from the gaseous precursor to the film too far uphill, by a mean 1.6 to 1.9 eV a molecule (47% to 57% of the mean size). Their spread doesn't show this error, and how it's shared among the steps is unknown.", "A random 162 steps were searched again on PET-MAD alone, about three times as hard and from another seed. In rev-vdW-DF2 its top was over 0.1 eV lower (about 14% of a typical barrier) in 24, and that much higher in 11. Only 10 of the lower ones were converged saddles that lead to the products, and those were at most 0.5 eV lower.", "As a test of the program alone, VASP made r²SCAN+rVV10 single points on the same structures for 1099 steps of smaller fragments without spin. Its barriers differed from our DFT code's by a mean 0.004 eV (0.6% of their mean size), and by at most 0.03."], "outcome": "The top is a saddle that was converged on DFT's forces, with a negative curvature along its mode. DFT relaxations from its two sides gave the structures before and after it. Those could stop at 0.05 eV/Å, so either may be a shelf and no true minimum.", "reaction_energy_eV": {"rev-vdW-DF2": -1.75, "r²SCAN+rVV10": -1.83, "optB88-vdW": -1.71, "RPBE": -2.15, "range": "0.44 eV, 24% of their mean size (0.12 eV without RPBE)", "signs": "agree"}, "in_rev-vdW-DF2": {"apart": {"Mo((CH3)3CN)2(N(CH3)2)2*": "Mo to 5 Mo; N to 1 Mo (×4); C to 1 Mo; H to 1 Mo", "Mo((CH3)3CN)(N(CH3)2)2*": "Mo to 6 Mo; N to 2 Mo; N to 1 Mo (×2)", "(CH3)3CN*": "N to 3 Mo"}, "along_the_path": {"before": {"eV_against_the_top_on_the_structures_mesh": -0.2, "parting_Mo1–N29_Å": 2.08, "bonded": "Mo to 5 Mo; N to 1 Mo (×4)"}, "top": {"eV_against_the_top_on_the_structures_mesh": 0.0, "parting_Mo1–N29_Å": 2.69, "bonded": "Mo to 5 Mo; N to 1 Mo (×4); C to 1 Mo"}, "after": {"eV_against_the_top_on_the_structures_mesh": -1.47, "parting_Mo1–N29_Å": 4.89, "bonded": "Mo to 5 Mo; N to 1 Mo (×3); N to 3 Mo"}}, "at_the_top": {"bonds_to_the_slab_Å": {"Mo1–Mo(s)": [2.71, 2.78, 2.95, 3.04, 3.04], "N15–Mo(s)": [2.0], "N29–Mo(s)": [1.85], "C30–Mo(s)": [2.66], "N34–Mo(s)": [2.14], "N43–Mo(s)": [2.22]}, "own_bonds_Å": {"C2–C6": 1.55, "C6–C7": 1.54, "C6–C11": 1.54, "Mo1–N15": 2.0, "C6–N15": 1.49, "C16–C20": 1.55, "C20–C21": 1.54, "C20–C25": 1.54, "C20–N29": 1.47, "Mo1–N34": 2.35, "C30–N34": 1.45, "N34–C35": 1.47, "Mo1–N43": 2.17, "C39–N43": 1.46, "N43–C44": 1.47}, "bader_charge_e": -1.68, "bader_charges_e": {"Mo1": 1.06, "C2": 0.01, "C6": 0.34, "C7": 0.02, "C11": -0.01, "N15": -1.09, "C16": 0.02, "C20": 0.37, "C21": -0.01, "C25": 0.02, "N29": -1.12, "C30": 0.27, "N34": -1.1, "C35": 0.28, "C39": 0.28, "N43": -1.1, "C44": 0.3}, "work_function_eV": {"clean": 4.46, "with_it": 3.36}, "d_band_centre_of_the_bonded_atoms_when_clean_eV": -0.18, "largest_move_of_a_slab_atom_Å": 0.33, "wavenumbers_cm-1": "125i 53 64 71 80 90 92 109 123 139 150 155 160 165 174 181 187 208 213 222 226 241 250 253 259 264 267 279 292 299 315 324 354 358 391 391 397 401 422 434 447 465 479 494 507 512 536 547 565 756 776 866 873 876 879 894 906 916 918 921 968 987 991 993 998 1006 1017 1030 1046 1078 1097 1108 1112 1116 1143 1154 1165 1165 1181 1184 1191 1288 1299 1323 1324 1331 1337 1349 1359 1363 1385 1389 1389 1393 1398 1407 1416 1419 1421 1427 1429 1433 1433 1440 1442 1449 1454 1454 1460 1463 1470 2574 2610 2653 2773 2829 2836 2836 2857 2885 2891 2907 2914 2933 2948 2949 2958 2959 2977 2998 3013 3017 3023 3030 3034 3036 3036 3037 3038 3043 3120", "structure_Å": "Mo1 0.00 0.00 1.23; C2 -4.01 -0.46 2.59; H3 -4.96 0.01 2.89; H4 -4.15 -0.84 1.56; H5 -3.88 -1.35 3.23; C6 -2.83 0.54 2.69; C7 -2.04 0.30 3.99; H8 -1.35 1.13 4.20; H9 -2.73 0.21 4.85; H10 -1.44 -0.62 3.93; C11 -3.49 1.93 2.79; H12 -2.80 2.77 2.69; H13 -4.33 2.00 2.04; H14 -4.01 2.03 3.76; N15 -1.91 0.50 1.51; C16 3.72 -2.14 3.61; H17 2.90 -2.81 3.89; H18 4.26 -2.59 2.76; H19 4.40 -2.06 4.47; C20 3.22 -0.73 3.22; C21 4.49 0.12 3.03; H22 4.29 1.13 2.65; H23 5.06 0.21 3.97; H24 5.18 -0.42 2.33; C25 2.36 -0.16 4.36; H26 2.94 -0.13 5.30; H27 2.01 0.86 4.14; H28 1.48 -0.79 4.53; N29 2.48 -0.76 1.94; C30 -1.87 -2.67 2.21; H31 -2.26 -2.43 3.21; H32 -2.58 -2.26 1.46; H33 -1.88 -3.80 2.20; N34 -0.53 -2.16 1.98; C35 0.31 -2.77 3.03; H36 0.03 -2.39 4.03; H37 0.18 -3.87 3.04; H38 1.36 -2.54 2.84; C39 2.19 2.31 1.81; H40 2.85 1.64 1.26; H41 2.41 3.38 1.51; H42 2.43 2.28 2.89; N43 0.78 2.00 1.55; C44 0.02 2.83 2.50; H45 0.17 2.48 3.54; H46 -1.05 2.79 2.27; H47 0.36 3.88 2.45; Mo(s) 0.00 -0.56 -1.42; Mo(s) -2.00 0.99 -0.42; Mo(s) 0.34 2.42 -0.59; Mo(s) 0.22 -2.69 0.05; Mo(s) 2.53 -1.32 0.18; Mo(s) -2.21 -4.09 -0.01"}}, "notes": ["Whatever has over nine atoms other than H is in a wider cell than the rest. Each energy is taken against its own cell's clean slab."], "run_times": ["a search for a fragment's poses with the learned potential PET-MAD (146 atoms): 4,624 s on 16 vCPUs (Intel Xeon).", "a search for a step's saddles with the learned potential PET-MAD, 2 runs (146 atoms): 1,577 to 4,055 s each on 16 vCPUs (AMD EPYC 9755, Intel Xeon).", "rev-vdW-DF2 search for a saddle and its ends in our DFT code, with the learned potential PET-MAD choosing the steps, 2 runs (146 atoms): 3,396 to 7,655 s each on 16 vCPUs (AMD EPYC, AMD EPYC 9755).", "rev-vdW-DF2 relaxation of a slab in our DFT code (99 atoms): 82 s on 16 vCPUs (AMD EPYC).", "rev-vdW-DF2 single point on a slab in our DFT code, with a search for lower electronic states, 3 runs (99 to 146 atoms): 55 to 1,712 s each on 16 vCPUs (AMD EPYC, AMD EPYC 9755).", "r²SCAN+rVV10 single point on a slab in our DFT code, with a search for lower electronic states, 2 runs (99 to 146 atoms): 239 to 865 s each on 16 vCPUs (AMD EPYC, AMD EPYC 9755).", "optB88-vdW single point on a slab in our DFT code, with a search for lower electronic states, 2 runs (99 to 146 atoms): 105 to 120 s each on 16 vCPUs (AMD EPYC, Intel Xeon 6975P-C).", "RPBE single point on a slab in our DFT code, with a search for lower electronic states, 2 runs (99 to 146 atoms): 40 to 144 s each on 16 vCPUs (AMD EPYC, AMD EPYC 9755).", "searches for saddles and their ends with a learned potential, and not DFT (146 atoms): 40 s on one shared H100.", "rev-vdW-DF2 force constants of an adsorbate by finite differences in our DFT code, 8 runs (146 atoms): 2,358 to 4,660 s each on 16 vCPUs (AMD EPYC 9755, Intel Xeon 6975P-C)."]}